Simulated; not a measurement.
{"formula": "ZrTi5", "space_group": "C2/c", "property": "orbital make-up of the electronic states", "method": {"name": "r²SCAN, with Löwdin's projections of the states", "program": "our DFT code", "known_error": "In our tests on 61 crystals, our DFT code and VASP agreed within 0.05 eV on a centre and 1 point on a share nine times in ten, but another choice of orbitals often changes a share by 10 to 60% of itself, and typically moves a centre by 0.1 eV, or by 0.3 for an early metal's d and 0.7 for a metal's p."}, "notes": ["Our DFT code projects the states on free atoms' orbitals, made orthogonal by Löwdin's method, and our own script averages over energy, so counts and shares are approximate.", "A shell's centre is the mean energy of the middle 80% of its filled states, over all its element's atoms, and its marks are the means around their 10% and 90% points. Its count includes its share of the bonds, so a formally empty shell has one too.", "Energies are from the Fermi level, and states are counted down to −17 eV. A shell may have gaps between its marks, so its centre is a mean and needn't be a level. Weight in a distant band can pull a mark far out, and the centre too.", "Densities of states are of both spins, and are converged to about 5%, except beside narrow peaks and in dips. Those at the Fermi level are averaged over about 0.1 eV, so beside a steep edge they take in its tail.", "The rest of the states lies in shells that aren't named, such as most elements' outer s, or in no orbital, as between the atoms. Most metals' empty p shells aren't projected on, so their neighbours' counts and shares take in part of that weight."], "caution": "The crystal's structure or ground state is in some doubt; see the notes after the results.", "structure": {"cell": {"a": 7.397, "b": 8.142, "c": 7.373, "beta": 100.89}, "sites": [["Zr", "4e", 0, 0.0836, 0.25], ["Ti", "4e", 0, 0.423, 0.25], ["Ti", "8f", 0.1244, 0.2522, 0.6261], ["Ti", "8f", 0.2391, 0.4136, 1.0018]], "relaxed_in": "r²SCAN", "starting_structure": "a calculated one from the Open Quantum Materials Database"}, "values": {"filled_shells": {"Zr 4d": {"electrons_per_atom": 3.5, "centre_eV": -1.53, "lower_mark_eV": -2.8, "upper_mark_eV": -0.5}, "Ti 3d": {"electrons_per_atom": 2.9, "centre_eV": -1.26, "lower_mark_eV": -2.5, "upper_mark_eV": -0.4}}, "states_at_the_fermi_level_per_eV_per_atom": 0.77, "mean_states_per_eV_per_atom_in_ranges_from_the_fermi_level": {"−1.5 to 0 eV": 1.33, "−0.3 to 0 eV": 0.69, "0 to 0.3 eV": 1.06, "0 to 1.5 eV": 1.48}, "shares_at_the_fermi_level_percent": {"Ti 3d": 76, "Zr 4d": 11, "the rest": 13}, "states_at_the_fermi_level_per_eV_per_atom_of_its_element": {"Zr 4d": 0.5, "Ti 3d": 0.7}}, "ground_state": {"method": "r²SCAN", "program": "our DFT code", "energy_above_hull_meV_per_atom": 28, "magnetic_order": "ferrimagnetic", "kind_of_order_is_decided_in_this_method": false}, "notes_on_the_results": {"notes": ["Within 1.5 eV of the Fermi level the density of states, per eV and atom and averaged over about 0.1 eV, is highest (1.95) at +1.45 eV. Within 1.5 eV of the Fermi level it is lowest (0.61) at −0.10 eV.", "The remaining notes are on the crystal's structure and ground state.", "The magnetic order is undecided, since the lowest states are too close to rank with confidence. DFT often gives a metal weak moments that the real one lacks, so this one's may not be real."]}, "run_times": {"this_property": ["Our DFT code, r²SCAN single point with density of states (12 atoms, 245 k-points, 1,296-point k-mesh for the density of states, spin-polarised): 1.8 min on 16 vCPUs (AMD EPYC)."]}}